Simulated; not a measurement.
{"formula": "VZn", "space_group": "P4/mmm", "property": "plasma frequency and Fermi velocity", "method": {"name": "r²SCAN", "program": "The DFT code and BoltzTraP2 26.3.1", "known_error": "In our tests on 28 metals, its plasma frequencies missed the measured ones by 13% in the median and were mostly too high, most of all in the magnets Fe and FeSn, at 1.7 and 2.6 times the measured."}, "notes": ["BoltzTraP2 interpolated the bands from 330 irreducible k-points. The sums over the Fermi surface are at 300 K, without spin–orbit coupling. The plasma frequency is Drude's, unscreened. All electrons are taken to have one mean free path λ, which isn't calculated. Correlations that make electrons heavier are left out.", "These are the figures of the magnetic order that is given, and can change much with that order.", "The remaining notes are on the crystal's structure and ground state.", "r²SCAN can give a metal moments that are too large, or that the real one lacks, and can choose the wrong order.", "r²SCAN's large moments on V made several metals' volumes over 5% too large in our tests."], "structure": {"cell": {"a": 2.596, "c": 4.102}, "sites": [["V", "1a", 0, 0, 0], ["Zn", "1d", 0.5, 0.5, 0.5]], "relaxed_in": "r²SCAN", "starting_structure": "a calculated one, made by putting other elements into a structure from the Materials Project or the Crystallography Open Database and relaxing it with the learned potential PET-OMat"}, "values": {"plasma_frequency_eV": 3.68, "rms_fermi_velocity_1e5_m_per_s": 3.81, "resistivity_times_mean_free_path_1e-16_ohm_m2": 14.9, "lowest_plasma_frequency_eV": 3.47, "highest_plasma_frequency_eV": 3.78, "resistivity_times_mean_free_path_along_best_axis_1e-16_ohm_m2": 14.3, "resistivity_times_mean_free_path_along_worst_axis_1e-16_ohm_m2": 15.2}, "ground_state": {"method": "r²SCAN", "program": "dft", "energy_above_hull_meV_per_atom": 0, "magnetic_order": "antiferromagnetic"}, "notes_on_the_results": {"notes": ["The plasma frequency is 3.78 eV in the ab plane and 3.47 along c, with a root mean square of 3.68. On their own k-mesh, these sums have 0.49 states per eV and atom at the Fermi level.", "The resistivity times λ is 15.2 × 10⁻¹⁶ Ω m² in the ab plane and 14.3 along c, with a harmonic mean of 14.9."]}, "run_times": {"this_property": ["r²SCAN single point with band energies, 3 runs (4 atoms, 3,888 k-points, spin-polarised): from 7 s (bands at 153 k-points) to 9 s (bands at 320 k-points) on 16 vCPUs, summing to 24 s.", "BoltzTraP2, band interpolation and Boltzmann transport, 2 runs (4 atoms, 6 bands): 8 s (153 irreducible k-points) and 9 s (330 irreducible k-points) on 4 vCPUs (AMD EPYC).", "Together these used 7.5 vCPU-minutes."]}}